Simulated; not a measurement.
{"formula": "LuTeBr", "space_group": "Pmmn", "property": "one free layer's structure and bands, and the energy to peel it off the crystal", "method": {"name": "r²SCAN+rVV10, with HSE06 for the gap that is marked so", "program": "dft", "known_error": "In our tests its exfoliation energies lay within the wide scatter of measurements for three crystals and 35% under the one measurement for a fourth, the gaps of 11 monolayers were on average a fifth narrower than tunnelling spectra give on a substrate (which itself narrows them), and the ionisation energies of three dichalcogenides were within 0.15 eV of the usual values on a substrate, so that with the narrow gaps their affinities came out 0.4 to 0.6 eV too large, while wide-gap BN's ionisation energy was 1.5 eV too small. Those tests were all without HSE06."}, "notes": ["X lies along the layer's a, and Y along its b.", "The layer's other figures leave out spin–orbit coupling.", "The shortest contact between the crystal's layers is Te–Br.", "The layer was relaxed with about 14 Å of vacuum between its images, keeping its symmetry, and wasn't tested for distortions or unstable vibrations. Its cell is converged to about 0.3% by its stress, with any steps made between relaxations in fixed cells.", "The space group and the ground state are the bulk crystal's, as are the sizes of the errors in the later notes, though their warnings about the method hold for the layer too.", "The remaining notes are on the crystal's structure and ground state.", "The gap in r²SCAN+rVV10 is typically 20 to 30% too narrow, by our tests."], "caution": "Some of these results are doubtful; see the notes after them.", "values": {"exfoliation_energy_meV_per_Å2": 13.5, "exfoliation_energy_meV_per_atom": 55, "layer_band_gap_eV": 1.64, "layer_gap_is_direct": false, "layer_least_direct_gap_eV": 1.78, "layer_valence_top_at": "Γ", "layer_conduction_bottom_at": "X", "layer_band_gap_hse06_eV": 2.03, "layer_band_gap_with_spin_orbit_eV": 1.53, "layer_ionisation_energy_eV": 5.51, "layer_electron_affinity_eV": 3.87, "layer_magnetic_order": "none", "layer_thickness_between_outermost_nuclei_Å": 5.99, "layer_strain_when_freed_percent": {"least": 0.1, "greatest": 0.2}, "layer_spacing_in_the_crystal_Å": 8.05, "shortest_contact_between_layers_Å": 4.0}, "structure": {"free_layer": {"layer_group_in_its_standard_setting": "pmmn", "cell": {"a": 4.108, "b": 5.977, "gamma": 90.0}, "columns": ["element", "x", "y", "height_Å"], "atoms": [["Lu", 0.75, 0.75, -1.155], ["Lu", 0.25, 0.25, 1.155], ["Te", 0.75, 0.25, -1.054], ["Te", 0.25, 0.75, 1.054], ["Br", 0.25, 0.75, -2.994], ["Br", 0.75, 0.25, 2.994]], "relaxed_in": "r²SCAN+rVV10"}, "bulk_crystal": {"origin_choice": 2, "cell": {"a": 4.104, "b": 5.966, "c": 8.049}, "sites": [["Lu", "2a", 0.25, 0.25, 0.1453], ["Te", "2b", 0.25, 0.75, 0.1291], ["Br", "2b", 0.25, 0.75, 0.626]], "relaxed_in": "r²SCAN+rVV10", "starting_structure": "a calculated one from the Alexandria database"}}, "ground_state": {"method": "r²SCAN+rVV10", "program": "dft", "energy_above_hull_meV_per_atom": 22, "magnetic_order": "none"}, "notes_on_the_results": {"notes": ["Where the edges lie is less sure than the gap, since other valleys may come close.", "In HSE06, by the DFT code, at the same positions and without spin–orbit coupling, the layer's gap is 2.03 eV, indirect by 0.15 eV. The crystal's gap in HSE06 is 1.89 eV.", "In the DFT code's r²SCAN+rVV10, the layer's gap is 1.53 eV with spin–orbit coupling and 1.64 eV without."]}, "run_times": {"this_property": ["r²SCAN+rVV10 single point, 6 runs (6 atoms): from 14 s (96 k-points) to 18 s (18 k-points, cell with vacuum) on 4 vCPUs (Intel Xeon), summing to 96 s.", "r²SCAN+rVV10 relaxation in a fixed cell, 4 runs (6 atoms, 24 k-points, cell with vacuum): from 22 s (2 steps) to 32 s (4 steps) on 4 vCPUs (Intel Xeon), summing to 1.8 min.", "r²SCAN+rVV10 single point with band energies, 4 runs (6 atoms, cell with vacuum): from 25 s (24 k-points, bands at 25 k-points) to 32 s (24 k-points, bands at 43 k-points) on 4 vCPUs (Intel Xeon), summing to 1.9 min.", "HSE06 single point with band energies (6 atoms, 24 k-points, bands at 2 k-points, cell with vacuum): 21 s on 32 vCPUs (Intel Xeon).", "HSE06 single point with band energies (6 atoms, 108 k-points, bands at 1 k-point): 23 s on 16 vCPUs (Intel Xeon).", "r²SCAN+rVV10+SOC single point with band energies, 2 runs (6 atoms, 18 k-points, cell with vacuum): 14 s (bands at 12 k-points) and 15 s (with a search for the band edges over many further k-points) on 16 vCPUs (Intel Xeon).", "Together these used 46 vCPU-minutes."]}}